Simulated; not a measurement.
{"formula": "CaMgZn17", "space_group": "R3m", "property": "electric field gradients and quadrupole couplings", "method": {"name": "r²SCAN", "program": "dft", "known_error": "In our tests on 74 crystals, 83 quadrupole couplings of various elements lay typically 10% from the measured ones, and within 25% four times in five, though small ones can be far off."}, "notes": ["The gradients are for atoms at rest. Vzz is the tensor's principal value of largest size. A coupling is the size of eQVzz/h, for the isotope's tabulated quadrupole moment Q (Stone, IAEA, INDC(NDS)-0833, 2021). A site's number counts its element's sites in the structure's order."], "caution": "Some of these results are doubtful; see the notes after them.", "values": {"sites": {"Ca": {"Vzz_1e21_V_per_m2": 0.41, "asymmetry": 0.0, "isotope": "43Ca", "quadrupole_coupling_size_MHz": 0.409, "highest_NQR_line_MHz": 0.088}, "Mg": {"Vzz_1e21_V_per_m2": 0.29, "asymmetry": 0.0, "isotope": "25Mg", "quadrupole_coupling_size_MHz": 1.38, "highest_NQR_line_MHz": 0.414}, "Zn1": {"Vzz_1e21_V_per_m2": -0.42, "asymmetry": 0.0, "Vzz_axis": "along c (towards a neighbouring Zn)", "isotope": "67Zn", "quadrupole_coupling_size_MHz": 1.23, "highest_NQR_line_MHz": 0.368}, "Zn2": {"Vzz_1e21_V_per_m2": -1.53, "asymmetry": 0.0, "Vzz_axis": "along c (towards a neighbouring Zn)", "isotope": "67Zn", "quadrupole_coupling_size_MHz": 4.52, "highest_NQR_line_MHz": 1.36}, "Zn3": {"Vzz_1e21_V_per_m2": 2.24, "asymmetry": 0.69, "Vzz_axis": "at 62° to its shortest bond (to Zn)", "isotope": "67Zn", "quadrupole_coupling_size_MHz": 6.61, "highest_NQR_line_MHz": 1.84}, "Zn4": {"Vzz_1e21_V_per_m2": -1.17, "asymmetry": 0.81, "Vzz_axis": "at 32° to its shortest bond (to Zn)", "isotope": "67Zn", "quadrupole_coupling_size_MHz": 3.45, "highest_NQR_line_MHz": 0.942}, "Zn5": {"Vzz_1e21_V_per_m2": 1.9, "asymmetry": 0.39, "Vzz_axis": "at 77° to its shortest bond (to Zn)", "isotope": "67Zn", "quadrupole_coupling_size_MHz": 5.59, "highest_NQR_line_MHz": 1.63}, "Zn6": {"Vzz_1e21_V_per_m2": 3.02, "asymmetry": 0.59, "Vzz_axis": "at right angles to c", "isotope": "67Zn", "quadrupole_coupling_size_MHz": 8.92, "highest_NQR_line_MHz": 2.52}}}, "structure": {"cell": {"a": 8.875, "c": 12.956}, "sites": [["Ca", "3a", 0, 0, 0], ["Mg", "3a", 0, 0, 0.3095], ["Zn", "3a", 0, 0, 0.5544], ["Zn", "3a", 0, 0, 0.7576], ["Zn", "9b", 0.1657, 0.8343, 0.1463], ["Zn", "9b", 0.1703, 0.8297, 0.4972], ["Zn", "9b", 0.1719, 0.8281, 0.8401], ["Zn", "18c", 0.0347, 0.3641, 0.3278]], "relaxed_in": "r²SCAN", "starting_structure": "a calculated one from the Alexandria database"}, "ground_state": {"method": "r²SCAN", "program": "dft", "energy_above_hull_meV_per_atom": 57, "magnetic_order": "none"}, "notes_on_the_results": {"notes": ["At Zn1, a coarser mesh of k-points changes the gradient by 10%.", "At Zn2, a coarser mesh of k-points changes the gradient by 7%.", "At Zn4, a coarser mesh of k-points changes the gradient by 9%.", "At Ca and Mg, a coarser mesh of k-points may change the gradient by up to a quarter, or by 0.04 × 10²¹ V/m² where it is small.", "Where the asymmetry is near 1, Vzz's sign and axis say little."]}, "run_times": {"this_property": ["r²SCAN single point with electric field gradients, 2 runs (19 atoms): 36 s (686 k-points) and 41 s (400 k-points) on 16 vCPUs."]}}